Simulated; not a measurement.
{"formula": "Cs4V2O3(SO4)4", "space_group": "P-1", "property": "relaxed structure and formation energy", "method": {"name": "r²SCAN", "program": "dft", "known_error": "On oxides and halides in our tests, it missed measured formation enthalpies by 0.07 eV per atom and volumes by 1% on average. Its competing phases and elements may have used any of our builds. Put on one zero, their energies agreed within 0.13 meV per atom in nine of ten, but about one magnetic run in fifty ended in another state."}, "notes": ["The hull is built from a list of measured and predicted phases of these elements, in the same method. Most of those were relaxed by a learned potential and then loosely by DFT, which in a few left the potential's cell as it was.", "In our tests the cohesive energies of 22 transition metals missed by 0.4 eV per atom on average, and a compound carries its elements' errors in proportion.", "A label such as Cs1 counts that element's sites, in the structure's order.", "The formation energy is relative to bcc Cs, bcc V, orthorhombic S₈ and O₂ molecules.", "Our list of phases has no other structure of this formula, so none was compared.", "In our tests on thirteen oxides of pentavalent V, the gap in r²SCAN was from 13% narrower than the measured one to 30% wider, and more often wider."], "structure": {"cell": {"a": 8.214, "b": 11.085, "c": 11.849, "alpha": 79.83, "beta": 88.7, "gamma": 75.69}, "sites": [["Cs", "2i", 0.0321, 0.2789, 0.4126], ["Cs", "2i", 0.2622, 0.2164, 0.8881], ["Cs", "2i", 0.3185, 0.6895, 0.9014], ["Cs", "2i", 0.45, 0.8091, 0.4954], ["V", "2i", 0.1589, 0.9134, 0.1814], ["V", "2i", 0.2215, 0.5883, 0.2875], ["S", "2i", 0.1049, 0.0119, 0.6702], ["S", "2i", 0.1743, 0.4494, 0.1352], ["S", "2i", 0.3628, 0.0574, 0.2143], ["S", "2i", 0.4291, 0.4647, 0.6881], ["O", "2i", 0.0265, 0.4008, 0.142], ["O", "2i", 0.0741, 0.5758, 0.3734], ["O", "2i", 0.0659, 0.9477, 0.3807], ["O", "2i", 0.0708, 0.0302, 0.7997], ["O", "2i", 0.1267, 0.5935, 0.1338], ["O", "2i", 0.1665, 0.9015, 0.0508], ["O", "2i", 0.1804, 0.0923, 0.1711], ["O", "2i", 0.1962, 0.7543, 0.2536], ["O", "2i", 0.1821, 0.8783, 0.6749], ["O", "2i", 0.2135, 0.0937, 0.6257], ["O", "2i", 0.272, 0.4121, 0.25], ["O", "2i", 0.2841, 0.4193, 0.0419], ["O", "2i", 0.3324, 0.5955, 0.6665], ["O", "2i", 0.3453, 0.3769, 0.6519], ["O", "2i", 0.376, 0.0953, 0.3235], ["O", "2i", 0.3889, 0.9125, 0.2302], ["O", "2i", 0.4066, 0.5393, 0.3864], ["O", "2i", 0.4717, 0.099, 0.1266], ["O", "2i", 0.4984, 0.5772, 0.1945]], "relaxed_in": "r²SCAN", "before_relaxation": {"source": "a calculated one from the Open Quantum Materials Database", "space_group": "P-1", "cell": {"a": 7.959, "b": 10.975, "c": 11.547, "alpha": 79.3, "beta": 87.99, "gamma": 75.43}, "sites": [["Cs", "2i", 0.0321, 0.2775, 0.4147], ["Cs", "2i", 0.2569, 0.2162, 0.8888], ["Cs", "2i", 0.3159, 0.6906, 0.903], ["Cs", "2i", 0.4595, 0.8052, 0.4922], ["V", "2i", 0.1582, 0.9174, 0.18], ["V", "2i", 0.2201, 0.5855, 0.288], ["S", "2i", 0.1153, 0.01, 0.6701], ["S", "2i", 0.1719, 0.4455, 0.1319], ["S", "2i", 0.3705, 0.0618, 0.2109], ["S", "2i", 0.4235, 0.4671, 0.6856], ["O", "2i", 0.0191, 0.3959, 0.1392], ["O", "2i", 0.0647, 0.5718, 0.3799], ["O", "2i", 0.0645, 0.9488, 0.3785], ["O", "2i", 0.0843, 0.0245, 0.8045], ["O", "2i", 0.1204, 0.5923, 0.1303], ["O", "2i", 0.1679, 0.9032, 0.0434], ["O", "2i", 0.1815, 0.0992, 0.1654], ["O", "2i", 0.1912, 0.7551, 0.2554], ["O", "2i", 0.1957, 0.8752, 0.6712], ["O", "2i", 0.225, 0.0952, 0.6223], ["O", "2i", 0.2726, 0.4064, 0.2505], ["O", "2i", 0.2877, 0.416, 0.0357], ["O", "2i", 0.3259, 0.6007, 0.6666], ["O", "2i", 0.3307, 0.3807, 0.6517], ["O", "2i", 0.3816, 0.0996, 0.3233], ["O", "2i", 0.3977, 0.9142, 0.2279], ["O", "2i", 0.4087, 0.5373, 0.3949], ["O", "2i", 0.4856, 0.1029, 0.1202], ["O", "2i", 0.4949, 0.5785, 0.1948]]}}, "values": {"formation_energy_eV_per_atom": -2.001, "energy_above_hull_meV_per_atom": 0, "cohesive_energy_eV_per_atom": 4.69, "band_gap_eV": 2.16, "gap_is_direct": true, "least_direct_gap_eV": 2.16, "density_g_per_cm3": 3.44, "volume_Å3_per_atom": 17.74, "magnetic_order": "none", "dimensions_of_bonding": 3, "is_polar": false, "nearest_neighbours_Å": {"S–O": 1.44, "V–O": 1.58, "Cs–O": 3.06}, "neighbours": {"Cs1": "9 O at 3.06 to 3.42 Å [1 more O at 3.70 Å]", "Cs2": "10 O at 3.17 to 3.67 Å [1 more O at 3.93 Å]", "Cs3": "12 O at 3.13 to 3.82 Å [1 more O at 4.23 Å]", "Cs4": "9 O at 3.08 to 3.56 Å [3 more O at 3.77 to 3.83 Å]", "V1 and V2": "5 O (1 at 1.58 and 4 at 1.77 to 2.02 Å) [distorted VO₅ square pyramid; 1 more O at 2.49 to 2.53 Å]", "S1, S2, S3 and S4": "4 O at 1.44 to 1.59 Å", "O1, O3 and O14": "1 S at 1.44 to 1.47 Å and 2 Cs at 3.09 to 3.42 Å", "O2": "1 V at 1.58 Å and 2 Cs at 3.23 and 3.34 Å", "O4, O7 and O11": "1 S at 1.53 to 1.59 Å, 1 V at 1.86 to 2.02 Å (S–O–V 96 to 109°) and 1 Cs at 3.17 to 3.51 Å", "O5 and O16": "1 S at 1.54 to 1.55 Å, 1 V at 1.98 to 1.99 Å (S–O–V 97°) and 2 Cs at 3.15 to 3.35 Å", "O6": "1 V at 1.58 Å and 1 Cs at 3.18 Å", "O8": "2 V at 1.77 Å (164° apart)", "O9, O12, O13 and O15": "1 S at 1.44 to 1.45 Å and 3 Cs at 3.06 to 3.38 Å", "O10 and O19": "1 S at 1.45 to 1.48 Å and 3 Cs at 3.11 to 3.69 Å", "O17": "1 S at 1.59 Å, 1 V at 1.85 Å (S–O–V 108°) and 1 Cs at 3.56 Å", "O18": "1 S at 1.44 Å and 3 Cs (1 at 3.20, 1 at 3.23 and 1 at 3.67 Å)"}, "shortest_distances_of_other_pairs_Å": {"V–V": 3.51, "Cs–S": 3.8}, "lowest_mixture_of_other_formulas": [{"formula": "CsVO2(SO4)", "space_group": "Pbcm", "share_of_atoms": 0.621, "formation_energy_eV_per_atom": -2.098, "structure_is_from": "the Materials Project"}, {"formula": "Cs2S2O7", "space_group": "P-1", "share_of_atoms": 0.379, "formation_energy_eV_per_atom": -1.809, "structure_is_by_analogy": true}], "energy_above_that_mixture_meV_per_atom": -13}, "notes_on_the_results": {"notes": ["DFT reaches this structure both by itself and after a learned potential has taken the relaxation's first steps. No distortion of lower symmetry was looked for, except any that an order of spins or orbitals brings, so the crystal may be unstable against one.", "Through its 5 O, each V shares an edge with 1 S, and corners with 1 V (V–O–V 164°) and 1 S. Through their 4 O, S1 and S4 each share a corner with 1 V. Through their 4 O, S2 and S3 each share an edge with 1 V. That count leaves out Cs.", "No moments survive from a start with parallel spins.", "The band gap is direct, at the zone-boundary point k = (0.5, 0.5, 0.5). The valence bands are as high at the zone-boundary point k = (0, 0, 0.5), to within 0.01 eV. The conduction bands are as low at the zone-boundary point k = (0, 0.5, 0), to within 0.01 eV. Here k is in the reciprocal axes of the conventional cell."]}, "run_times": {"relaxation_and_ground_state": ["The learned potential PET-OMat, first guess at the structure, which DFT may not use (58 atoms): 27 s on 4 vCPUs (AMD EPYC).", "r²SCAN single point, 3 runs (58 atoms): from 21 s to 65 s (both of those: 12 k-points, spin-polarised) on 16 vCPUs, summing to 2.0 min.", "r²SCAN relaxation, 2 runs (58 atoms): 42 s (8 k-points, 8 steps) and 48 s (12 k-points, 11 steps) on 16 vCPUs (AMD EPYC).", "r²SCAN single point with band energies, 2 runs (58 atoms, 12 k-points): 64 s (bands at 81 k-points) and 74 s (bands at 78 k-points) on 16 vCPUs (AMD EPYC).", "Together these used 94 vCPU-minutes."]}}